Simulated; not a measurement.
{"formula": "Bi2ZnMnO6", "space_group": "R3", "property": "band gap", "method": {"name": "HSE06, without phonons or spin–orbit coupling, but for the values that name the coupling", "program": "dft", "known_error": "In our tests on 44 magnetic insulators of 3d metals, HSE06 missed the measured gap, mostly an edge of absorption, by 0.7 eV on average, and was usually too wide."}, "notes": ["Whether the gap is direct is judged in the zone of the magnetic cell, which is twice as large as the crystal's primitive cell and folds its bands.", "Excitations within a partly filled d shell can absorb light far below this gap.", "That is with the moments along c, and is only an estimate, since a magnet's band edges may be other states in the two methods.", "The remaining notes are on the crystal's structure and ground state.", "r²SCAN+U can choose the wrong magnetic order, or give one to a crystal that really has none."], "values": {"band_gap_eV": 2.56, "gap_type": "indirect", "least_direct_gap_eV": 2.67, "band_gap_with_spin_orbit_eV": 2.5, "sizes_of_the_largest_moments_within_atomic_spheres_μB": {"Mn": 2.63}}, "structure": {"cell": {"a": 5.54, "c": 13.658}, "sites": [["Bi", "3a", 0, 0, 0], ["Bi", "3a", 0, 0, 0.4968], ["Zn", "3a", 0, 0, 0.2281], ["Mn", "3a", 0, 0, 0.7156], ["O", "9b", 0.1033, 0.3334, 0.7862], ["O", "9b", 0.1132, 0.7466, 0.2917]], "relaxed_in": "r²SCAN+U (U = 1.7 eV on Mn)", "starting_structure": "a calculated one from the Alexandria database"}, "ground_state": {"method": "r²SCAN+U", "program": "dft", "energy_above_hull_meV_per_atom": 27, "band_gap_eV": 1.67, "band_gap_with_spin_orbit_eV": 1.61, "magnetic_order": "antiferromagnetic"}, "notes_on_the_results": {"notes": ["The gap with spin–orbit coupling is HSE06's, less the 0.06 eV that the coupling takes from the gap in r²SCAN+U on this structure."]}, "run_times": {"this_property": ["HSE06 single point with band energies (20 atoms, 32 k-points, bands at 1 k-point, spin-polarised): 91 s on 16 vCPUs (AMD EPYC)."]}}